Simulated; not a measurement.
{"formula": "Mg3RhAu2In3", "space_group": "P-62m", "property": "electron–phonon coupling and superconductivity", "method": {"name": "Harmonic phonons and their coupling to the electrons by linear response in PBEsol, with spin–orbit coupling, and then the isotropic Eliashberg equations, with an assumed μ* of 0.13, the conventional value (arXiv:cond-mat/9604124), which we take at the phonons' root mean square energy", "program": "dft", "known_error": "In our tests on 11 heavy superconductors it gave 0.4 to 3.4 times the measured transition temperatures, and typically 0.8 times."}, "notes": ["The mesh of phonons stands for a supercell 13 Å wide. The electrons' smearing of 0.4 eV, with which the phonons were calculated, can hide a weak charge-density wave. For the sums over the Fermi surface, the phonons and their coupling were interpolated onto a much denser mesh.", "The anisotropic transition temperature is from equations that let the gap vary over the Fermi surface, and follow the density of states away from the Fermi level.", "A transition temperature of zero means that none was found down to 0.1 K.", "It's in PBEsol since we don't run r²SCAN's linear response with spin–orbit coupling."], "caution": "Some of these results are doubtful; see the notes after them.", "values": {"electron_phonon_coupling_lambda": 0.38, "lambda_by_the_element_that_moves": {"Mg": 0.07, "Rh": 0.04, "Au": 0.15, "In": 0.12}, "three_lowest_branches_share_of_lambda_percent": 40, "most_strongly_coupled_share_of_the_zone_that_gives_half_of_lambda_percent": 43, "superconducting_temperature_K": 0.0, "superconducting_temperature_at_other_mu_star_K": {"0.10": 0.24, "0.16": 0}, "superconducting_temperature_anisotropic_K": 0.14, "sommerfeld_coefficient_with_phonon_enhancement_mJ_per_K2_per_mol_of_formula_units": 10, "states_of_both_spins_at_fermi_level_per_eV_per_atom": 0.35, "plasma_energy_eV": 4.9, "root_mean_square_fermi_speed_1e6_m_per_s": 0.71, "coupling_weighted_logarithmic_mean_phonon_energy_meV": 8.8, "coupling_weighted_root_mean_square_phonon_energy_meV": 14, "lambda_times_mean_square_phonon_energy_meV2": 72, "phonon_energy_below_which_half_of_lambda_lies_meV": 8.2, "highest_phonon_energy_meV": 30}, "structure": {"cell": {"a": 7.69, "c": 3.395}, "sites": [["Mg", "3f", 0.3836, 0, 0], ["Rh", "1a", 0, 0, 0], ["Au", "2d", "1/3", "2/3", 0.5], ["In", "3g", 0.7264, 0, 0.5]], "relaxed_in": "r²SCAN", "starting_structure": "a calculated one from the Alexandria database"}, "ground_state": {"method": "r²SCAN", "program": "dft", "energy_above_hull_meV_per_atom": 10, "magnetic_order": "none"}, "notes_on_the_results": {"notes": ["The values aren't for the structure given, but for the one to which it relaxes again in PBEsol without spin–orbit coupling, where its volume is 1.7% smaller.", "With an eighth of the points on the mesh for the Fermi surface, λ comes out within 1%. The full mesh's density of states is within 3% of the converged one. The phonons' own mesh wasn't refined."]}, "run_times": {"this_property": ["PBEsol single point, 2 runs (9 atoms): 8 s (63 k-points) and 22 s (735 k-points) on 4 vCPUs (Intel Xeon).", "PBEsol relaxation (9 atoms, 275 k-points, 6 steps): 27 s on 4 vCPUs (Intel Xeon).", "PBEsol+SOC DFPT electron–phonon coupling with its ground state, Boltzmann resistivity and Eliashberg equations (9 atoms, 128 k-points, 16-point q-mesh, 3,456-point fine k- and q-mesh): 19 min on 60 vCPUs (Intel Xeon).", "Together these used 19 vCPU-hours."]}}